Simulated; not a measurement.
{"formula": "In7AlAs8", "space_group": "F-43m", "property": "point defect", "of": {"defect": "Mg on Al's site"}, "method": {"name": "r²SCAN+rVV10 supercell at one k-point, searched from several starting structures in PBEsol, corrected for its size, and set against HSE06's band edges", "program": "VASP 6.6.1, with our DFT code for the band edges and the permittivity, and pydefect 0.10.1 for the correction", "known_error": "Twenty-four acceptors' levels were 0.26 eV from measured ones on average, and mostly too deep; formation energies were 0.5 eV off for Schottky and Frenkel pairs, nearly all in halides, and a like calculation of neutral oxygen vacancies was 0.8 eV off."}, "notes": ["Charges from +1 to −1 were calculated, in a supercell of 64 atoms whose images lie 12.1 Å apart. There, at one mean-value k-point, away from Γ, VASP relaxed six defect structures with PBEsol, and then, with r²SCAN+rVV10, the best at each charge that the defect held. A relaxation stops, often at its first step in the second functional, once it is predicted to gain under 4 meV more in the first or 8 meV in the second, and that gain is counted. One that runs out of steps may have up to 50 meV left. The size correction (after Kumagai and Oba) uses a static permittivity of 13.7, from our DFT code's perturbation theory with r²SCAN. That functional gives this crystal a direct gap of only 0.43 eV, so the permittivity is a rough one, from a coarse k-mesh that avoids the points of high symmetry.", "Only the nearest neighbours are listed, so longer bonds may be left out."], "caution": "The crystal's structure or ground state is in some doubt; see the notes after the results.", "values": {"host_band_gap_eV": 0.69, "stable_charges": [0, -1], "transition_levels": [{"charges": "0/-1", "above_valence_band_eV": 0.04, "below_conduction_band_eV": 0.66, "kind": "shallow acceptor"}], "formation_energy_with_fermi_level_at_valence_band_top_eV": {"0": 0.59, "-1": 0.62}, "formation_energy_with_fermi_level_in_mid_gap_eV": 0.27, "growth_for_these_energies": {"favours_the_defect": "most", "chemical_potentials_from_elements_at_0_K_eV": {"Mg": -1.26, "Al": -1.15}, "in_equilibrium_with": ["the phases into which the crystal would decompose, in its place", "solid InAs from the Materials Project", "solid Mg₃As₂ from the Materials Project", "solid MgAs₄ from the Materials Project"]}}, "structure": {"cell": {"a": 12.055}, "sites": [["In", "4a", 0, 0, 0], ["In", "24g", 0.0007, 0.25, 0.25], ["Al", "4b", 0.5, 0.5, 0.5], ["As", "16e", 0.3804, 0.3804, 0.3804], ["As", "16e", 0.875, 0.875, 0.875]], "relaxed_in": "r²SCAN+rVV10", "starting_structure": "an ordered model of a disordered alloy, made by putting other elements into a structure from the Materials Project or the Crystallography Open Database and relaxing it with the learned potential PET-OMat"}, "ground_state": {"method": "r²SCAN+rVV10", "program": "our DFT code", "energy_above_hull_meV_per_atom": 8, "magnetic_order": "none"}, "notes_on_the_results": {"notes": ["Aligned by the mean electrostatic potential, HSE06's valence-band top lies 0.15 eV below r²SCAN+rVV10's, and its conduction-band bottom 0.14 eV above r²SCAN+rVV10's, whose gap is 0.40 eV with the supercell's settings. Unless it is said below, a deep level stays put while those edges move, so its depth changes by that edge's shift.", "The level (0/−1) is shallow: no deeper state of its hole was found by a search that began in PBEsol, and a hydrogen-like model with a calculated band mass of 0.48 free-electron masses binds it by roughly 0.035 eV.", "At a charge of −1, it has 4 As at 2.60 Å, where Al had 4 As at 2.50 Å.", "These energies put the crystal 8 meV per atom above its competing phases of other formulas, which is within the functional's error, so it is taken as level with them, which narrows the chemical potentials' range or fixes them.", "With the Fermi level less than 0.07 eV below the conduction-band bottom its energy is below zero, so it would form until it had pushed the Fermi level back.", "The remaining notes are on the crystal's structure and ground state.", "In r²SCAN+rVV10, a gap as narrow as this crystal's is often half the real one, or less."]}, "run_times": {"this_property": ["Our DFT code, r²SCAN single point, 2 runs (16 atoms): 6 s (3×3×3 k-mesh) and 12 s (5×5×5 k-mesh) on 4 vCPUs (AMD EPYC).", "Our DFT code, r²SCAN single point with band energies (16 atoms, 4×4×4 k-mesh, bands at 32 k-points): 15 s on 16 vCPUs (AMD EPYC).", "Our DFT code, r²SCAN single point with band energies, 2 runs (16 atoms, 4×4×4 k-mesh): 10 s (bands at 2 k-points) and 15 s (bands at 4 k-points) on 4 vCPUs (AMD EPYC).", "Our DFT code, HSE06 single point (16 atoms, 4×4×4 k-mesh): 91 s on 16 vCPUs (AMD EPYC).", "Our DFT code, r²SCAN DFPT permittivity and Born charges with their ground state (16 atoms, 3×3×3 k-mesh): 1.9 min on 16 vCPUs (AMD EPYC).", "Our DFT code, r²SCAN DFPT Γ-point phonons with their ground state (16 atoms, 3×3×3 k-mesh): 11 min on 16 vCPUs (AMD EPYC).", "pydefect, finite-size charge corrections, 5 runs: 2 to 3 s each on 4 vCPUs (AMD EPYC), summing to 14 s.", "Its runs, timed or not, include those on the perfect crystal, and any on an element, but not those behind its hull of competing phases."]}}